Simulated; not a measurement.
{"formula": "La5Pb3S", "space_group": "P6_3/mcm", "property": "plasma frequency and Fermi velocity", "method": {"name": "r²SCAN", "program": "The DFT code and BoltzTraP2 26.3.1", "known_error": "In our tests on 28 metals, its plasma frequencies missed the measured ones by 13% in the median and were mostly too high, most of all in the magnets Fe and FeSn, at 1.7 and 2.6 times the measured."}, "notes": ["BoltzTraP2 interpolated the bands from 560 irreducible k-points. The sums over the Fermi surface are at 300 K, without spin–orbit coupling. The plasma frequency is Drude's, unscreened. All electrons are taken to have one mean free path λ, which isn't calculated. Correlations that make electrons heavier are left out.", "These are the figures of the magnetic order that is given, and can change much with that order."], "caution": "The crystal's structure or ground state is in some doubt; see the notes after the results.", "values": {"plasma_frequency_eV": 1.25, "rms_fermi_velocity_1e5_m_per_s": 1.98, "resistivity_times_mean_free_path_1e-16_ohm_m2": 66.7, "lowest_plasma_frequency_eV": 1.09, "highest_plasma_frequency_eV": 1.53, "resistivity_times_mean_free_path_along_best_axis_1e-16_ohm_m2": 47.3, "resistivity_times_mean_free_path_along_worst_axis_1e-16_ohm_m2": 83.9, "spin_polarisation_of_current_percent": 71}, "structure": {"cell": {"a": 9.669, "c": 7.155}, "sites": [["La", "4d", "1/3", "2/3", 0], ["La", "6g", 0.2435, 0, 0.25], ["Pb", "6g", 0.6047, 0, 0.25], ["S", "2b", 0, 0, 0]], "relaxed_in": "r²SCAN", "starting_structure": "a calculated one from the Materials Project"}, "ground_state": {"method": "r²SCAN", "program": "dft", "energy_above_hull_meV_per_atom": 0, "magnetic_order": "ferromagnetic", "kind_of_order_is_decided_in_this_method": false}, "notes_on_the_results": {"notes": ["The plasma frequency is 1.09 eV in the ab plane and 1.53 along c, with a root mean square of 1.25.", "The resistivity times λ is 83.9 × 10⁻¹⁶ Ω m² in the ab plane and 47.3 along c, with a harmonic mean of 66.7.", "The mean plasma frequency is 1.16 eV for the majority spin and 0.48 eV for the minority spin, which add in squares. In these sums the two spins have 0.39 and 0.10 states per eV and atom, with root-mean-square velocities of 2.05 and 1.65 × 10⁵ m/s. With one relaxation time, the current's spin polarisation is 71%, in favour of the majority spin.", "The remaining notes are on the crystal's structure and ground state.", "The magnetic order is undecided, since a rougher run with opposed spins, which are slight within the atomic spheres, ended near or below parallel spins and wasn't followed up. DFT often gives a metal weak moments that the real one lacks, so this one's may not be real."]}, "run_times": {"this_property": ["r²SCAN single point with band energies, 9 runs (18 atoms, 175 k-points, spin-polarised): from 48 s (bands at 20 k-points) to 3.8 min (bands at 320 k-points) on 16 vCPUs (AMD EPYC), summing to 24 min.", "BoltzTraP2, band interpolation and Boltzmann transport, 5 runs (18 atoms, 20 bands): from 3 s (20 irreducible k-points) to 7 s (560 irreducible k-points) on 4 vCPUs, summing to 22 s.", "Together these used 6.5 vCPU-hours."]}}